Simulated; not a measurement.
{"formula": "Sc4MgCo", "space_group": "F-43m", "property": "magnetic moments under pressure", "method": {"name": "r²SCAN, from cells of slightly less and more volume with the shape and atoms relaxed, at 0 K", "program": "dft", "known_error": "In our tests of r²SCAN on three strongly magnetic metals, the net moment's fall with pressure was within 12% of the measured one in two of them, but three times too small in YFe₂, and in 29 crystals whose d ln m/d ln V was 1 or more, another meta-GGA found no magnetic order in half, and typically differed by a factor of two in the rest."}, "notes": ["The remaining notes are on the crystal's structure and ground state.", "r²SCAN puts the magnetic metals Cr, Fe and Co too low in energy beside many of their compounds, so one that has been made can seem unstable, most of all where that element is among its competing phases."], "caution": "Some of these results are doubtful; see the notes after them.", "structure": {"cell": {"a": 12.693}, "sites": [["Sc", "16e", 0.0935, 0.0935, 0.0935], ["Sc", "24f", 0.3116, 0, 0], ["Sc", "24g", 0.5639, 0.25, 0.25], ["Mg", "16e", 0.3309, 0.3309, 0.3309], ["Co", "16e", 0.8898, 0.8898, 0.8898]], "relaxed_in": "r²SCAN", "starting_structure": "a calculated one from the Alexandria database"}, "values": {"log_moment_slope_with_log_volume": 6.24, "hydrostatic_bulk_modulus_GPa": 64.2}, "ground_state": {"method": "r²SCAN", "program": "dft", "energy_above_hull_meV_per_atom": 78, "magnetic_order": "ferrimagnetic", "kind_of_order_is_decided_in_this_method": false}, "notes_on_the_results": {"notes": ["With 2% less and more volume (steps of 0.02 in ln V), and the shape and atoms relaxed, in the same magnetic order, the pressure changes by +1.34 and −1.23 GPa, which is a bulk modulus of 64.2 GPa.", "The integral of the spin density's size, which is 0.31 μB per atom, changes by −11.79% when squeezed and by +13.18% when stretched, so d ln m/d ln V is 6.24. The net moment changes by −0.054 and +0.055 μB per formula unit.", "Its elastic constants didn't settle whether the structure is mechanically stable, and these results are for it with its symmetry kept.", "The remaining notes are on the crystal's structure and ground state.", "The magnetic order is undecided, since the lowest states are too close to rank with confidence. DFT often gives a metal weak moments that the real one lacks, so this one's may not be real."]}, "run_times": {"this_property": ["r²SCAN relaxation in a fixed cell, 3 runs (24 atoms, 6×6×6 k-mesh, spin-polarised): from 2.2 min (2 steps) to 4.7 min (4 steps) on 16 vCPUs (Intel Xeon), summing to 9.8 min."]}}